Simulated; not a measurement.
{"series": "F on the dangling bonds in a stack of La-doped HfO₂/SiO₂ on Si(001)", "what_changes": "the site", "about": "These values are gathered from the members' own records, and the series may have further members that aren't given here. A pair of members is compared in the methods that have both. The methods disagree on it if two put it in opposite orders, each by more than any stated margin, and it's otherwise too close to tell if one is within that margin. Signs are counted likewise. A percentage is null where the mean size is within the margin. Agreement between methods doesn't show that they're right.", "quantities": [{"quantity": "the binding energy against the free atoms or radicals, in eV, with the Fermi level at mid-gap in Si", "methods_and_checks": ["Plane-wave PAW DFT, with waves that fade out about a cutoff of 510 eV and end at 561, the one k-point (¼, ¼, ¼) and 0.01 eV of Gaussian smearing. The meta-GGA r²SCAN and the screened hybrid HSE06 each relaxed all the atoms, at a fixed lattice. The learned potential PET-MAD proposed the forms. Each defect is in its lowest held charge, and a group such as OH is whole unless a note says otherwise. A layer's band edges are calculated apart, in the same functional on a k-mesh, and lined up by the potential at its inner atoms. They are the bulk material's, and lack a thin layer's confinement, though a monolayer's are those of the lone sheet. A crystal's have r²SCAN's shift from spin–orbit coupling, which nothing else has, and a glass's lie in the tails of its bands. Against 10 measured activation energies of H₂'s reaction with dangling bonds and of the H's loss, with zero-point terms, HSE06 was 0.35 eV off on average (16% of their size). That missed our marks, but beat predicting no change between like cases. The others' mean misses were: HISS 0.36 eV (17%), r²SCAN 0.39 eV (18%). At the Si and Ge of a channel, its barriers counted from H₂ in the gas were on average 0.33 eV too low (21%), and its energies to free an H atom 0.48 eV too high (18%). Some of the measured barriers count from H₂ dissolved in the oxide, which could move that first error by 0.1 eV (6%) either way. Those are all in Si, SiGe, SiC or SiO₂, and no other material's, passivant's or step's energy was checked. r²SCAN's anharmonic X–H stretches were on average 2.6% from 12 measured ones, some of them on free surfaces. That failed our check, as it did no better between like cases than predicting no change. Against 10 measured levels of dangling bonds at Si and SiC under SiO₂, HSE06 was 0.58 eV off on average (28% of the gap). That failed our check, as it did no better between like cases than predicting no change. On Si its +1/0 levels were on average 0.31 eV too low (28%), and its 0/−1 levels 0.13 eV too high (12%). On SiC those of a C adatom over a second-layer C, which may not be the measured centre, were 2.01 eV too high (62%). Against 46 measured levels of main-group defects in bulk crystals, placed in the middle of such stacks' channels, HSE06 gave a value for 43, and was 0.13 eV off on average (7% of the gap). That missed our marks, but beat predicting no change between like cases. Against 24 measured levels of transition metals placed likewise, HSE06 was 0.18 eV off on average (13% of the gap). That passed our check. Against 9 measured levels in insulators, which are less surely assigned, HSE06 gave a value for 7, and was 0.54 eV off on average (8% of the insulator's calculated gap), mostly too low. That missed our marks, but beat predicting no change between like cases. Against 36 measured valence offsets at insulators, HSE06 was 0.73 eV off on average (36% of their size), mostly too low. That missed our marks, but beat predicting no change between like cases. HSE06's isotropic hyperfine couplings were a median of 22% from 9 measured ones. That missed our marks, but beat predicting no change between like cases."], "members": [{"member": "a dangling bond on Si, backed by two Si and one O, at H106, 0.5 Å into the Si from interface 1, the upper (001) face of Si under SiO₂", "note": "The stack was built round an H atom at this site, so a larger passivant may have less room than one that was there as the insulator grew.", "HSE06": 6.17, "HISS": 6.29, "r²SCAN": 6.3}, {"member": "a dangling bond on Si, backed by two Si and one O, at H117, 0.4 Å into the Si from interface 4, the lower (001) face of Si under SiO₂", "note": "The stack was built round an H atom at this site, so a larger passivant may have less room than one that was there as the insulator grew.", "HSE06": 6.19, "HISS": 6.32, "r²SCAN": 6.32}], "agreement": {"margin": 0.05, "all methods": {"on_each_member's_sign": {"agree": 2, "disagree": 0}, "on_each_pair's_order": {"agree": 0, "disagree": 0, "too_close_to_tell": 1}}, "HISS against HSE06": {"on_each_member's_sign": {"agree": 2, "disagree": 0}, "on_each_pair's_order": {"agree": 0, "disagree": 0, "too_close_to_tell": 1}, "mean_difference": 0.125, "mean_absolute_difference_as_percent_of_the_mean_size": 2.0, "mean_absolute_difference_in_changes_between_members_as_percent_of_their_mean_size": null}, "r²SCAN against HSE06": {"on_each_member's_sign": {"agree": 2, "disagree": 0}, "on_each_pair's_order": {"agree": 0, "disagree": 0, "too_close_to_tell": 1}, "mean_difference": 0.13, "mean_absolute_difference_as_percent_of_the_mean_size": 2.1, "mean_absolute_difference_in_changes_between_members_as_percent_of_their_mean_size": null}}}, {"quantity": "the energy that passivation takes up, in eV, with atoms exchanged with their elements and the Fermi level at mid-gap in Si", "methods_and_checks": ["Plane-wave PAW DFT, with waves that fade out about a cutoff of 510 eV and end at 561, the one k-point (¼, ¼, ¼) and 0.01 eV of Gaussian smearing. The meta-GGA r²SCAN and the screened hybrid HSE06 each relaxed all the atoms, at a fixed lattice. The learned potential PET-MAD proposed the forms. Each defect is in its lowest held charge, and a group such as OH is whole unless a note says otherwise. A layer's band edges are calculated apart, in the same functional on a k-mesh, and lined up by the potential at its inner atoms. They are the bulk material's, and lack a thin layer's confinement, though a monolayer's are those of the lone sheet. A crystal's have r²SCAN's shift from spin–orbit coupling, which nothing else has, and a glass's lie in the tails of its bands. Against 10 measured activation energies of H₂'s reaction with dangling bonds and of the H's loss, with zero-point terms, HSE06 was 0.35 eV off on average (16% of their size). That missed our marks, but beat predicting no change between like cases. The others' mean misses were: HISS 0.36 eV (17%), r²SCAN 0.39 eV (18%). At the Si and Ge of a channel, its barriers counted from H₂ in the gas were on average 0.33 eV too low (21%), and its energies to free an H atom 0.48 eV too high (18%). Some of the measured barriers count from H₂ dissolved in the oxide, which could move that first error by 0.1 eV (6%) either way. Those are all in Si, SiGe, SiC or SiO₂, and no other material's, passivant's or step's energy was checked. r²SCAN's anharmonic X–H stretches were on average 2.6% from 12 measured ones, some of them on free surfaces. That failed our check, as it did no better between like cases than predicting no change. Against 10 measured levels of dangling bonds at Si and SiC under SiO₂, HSE06 was 0.58 eV off on average (28% of the gap). That failed our check, as it did no better between like cases than predicting no change. On Si its +1/0 levels were on average 0.31 eV too low (28%), and its 0/−1 levels 0.13 eV too high (12%). On SiC those of a C adatom over a second-layer C, which may not be the measured centre, were 2.01 eV too high (62%). Against 46 measured levels of main-group defects in bulk crystals, placed in the middle of such stacks' channels, HSE06 gave a value for 43, and was 0.13 eV off on average (7% of the gap). That missed our marks, but beat predicting no change between like cases. Against 24 measured levels of transition metals placed likewise, HSE06 was 0.18 eV off on average (13% of the gap). That passed our check. Against 9 measured levels in insulators, which are less surely assigned, HSE06 gave a value for 7, and was 0.54 eV off on average (8% of the insulator's calculated gap), mostly too low. That missed our marks, but beat predicting no change between like cases. Against 36 measured valence offsets at insulators, HSE06 was 0.73 eV off on average (36% of their size), mostly too low. That missed our marks, but beat predicting no change between like cases. HSE06's isotropic hyperfine couplings were a median of 22% from 9 measured ones. That missed our marks, but beat predicting no change between like cases."], "members": [{"member": "a dangling bond on Si, backed by two Si and one O, at H106, 0.5 Å into the Si from interface 1, the upper (001) face of Si under SiO₂", "note": "The stack was built round an H atom at this site, so a larger passivant may have less room than one that was there as the insulator grew.", "HSE06": -5.39, "HISS": -5.64, "r²SCAN": -5.45}, {"member": "a dangling bond on Si, backed by two Si and one O, at H117, 0.4 Å into the Si from interface 4, the lower (001) face of Si under SiO₂", "note": "The stack was built round an H atom at this site, so a larger passivant may have less room than one that was there as the insulator grew.", "HSE06": -5.42, "HISS": -5.67, "r²SCAN": -5.47}], "agreement": {"margin": 0.05, "all methods": {"on_each_member's_sign": {"agree": 2, "disagree": 0}, "on_each_pair's_order": {"agree": 0, "disagree": 0, "too_close_to_tell": 1}}, "HISS against HSE06": {"on_each_member's_sign": {"agree": 2, "disagree": 0}, "on_each_pair's_order": {"agree": 0, "disagree": 0, "too_close_to_tell": 1}, "mean_difference": -0.25, "mean_absolute_difference_as_percent_of_the_mean_size": 4.6, "mean_absolute_difference_in_changes_between_members_as_percent_of_their_mean_size": null}, "r²SCAN against HSE06": {"on_each_member's_sign": {"agree": 2, "disagree": 0}, "on_each_pair's_order": {"agree": 0, "disagree": 0, "too_close_to_tell": 1}, "mean_difference": -0.055, "mean_absolute_difference_as_percent_of_the_mean_size": 1.0, "mean_absolute_difference_in_changes_between_members_as_percent_of_their_mean_size": null}}}]}